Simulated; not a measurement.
{"material": "Fm-3m PtIn₂(111) on P6/mmm SrAg₅(0001)", "family": "joints between two conductors", "design": {"substrate": "SrAg5", "film": "PtIn2", "fit": 1}, "method": "One abrupt interface between two stoichiometric slabs in vacuum, at 0 K, with the film strained to the substrate. Indices are on the axes of each space group's standard setting. Each crystal was relaxed beforehand in r²SCAN+rVV10 in VASP. The learned potential PET-MAD ranked its faces and endings, and with D3 chose the arrangement, and but for magnetic metals and some other magnets set the film's thinning and inner displacements and each slab's far face, which DFT holds as they are. r²SCAN+rVV10 in our DFT code (PAW, 480 eV, dipole correction) relaxed up to 6 Å on each side of the interface, and the same atoms of each slab alone, for up to three pairs of endings. The values are those of the pair with the highest work of separation less the cost of its two cuts, which is the potential's less what the bare slabs gain in DFT.", "check_against_measurements": {"summary": "The works were compared with published values for 30 pairs. The 6 pairs of solid elements, whose values rest on estimated surface energies, were 0.27 J/m² off (root mean square), but the 24 of a metal on a carbide, nitride or boride, mostly measured as liquid drops and then raised by 28% (the median by which the solid metals' calculated surface energies exceed their liquids' measured surface tensions), were 1.3 J/m² too high on average, and their differences hardly beat predicting none (1.15 against 1.26 J/m²). The work functions of 41 faces, nearly all of elements, were 0.31 eV off, and 0.11 eV too low on average. Works between other compounds, and the distance, are unchecked. About a fifth of the library was added after this comparison: most of its magnets, ordered alloys and semimetals, every crystal of over 24 atoms, and those with Pr, Nd or a noble gas.", "properties": {"work of separation": {"bar": "missed, with an error in a change of 1.18 J/m², against a bar of 0.45 and 1.44 for predicting no change", "least_change_taken_as_resolved": "1.45 J/m²"}, "contact potential": {"bar": "missed, with an error in a change of 0.41 eV, against a bar of 0.30 and 0.82 for predicting no change", "least_change_taken_as_resolved": "0.45 eV"}}}, "warnings": ["Nothing tests how far the two crystals would react in time, or whether this interface could be grown. Other faces, endings or oxygen contents can give very different values."], "substrate": {"formula": "SrAg5", "space_group": "P6/mmm", "lattice_lengths_A": [5.697, 5.697, 4.548], "face": "(0001)", "cells_in_the_ending": 1, "outer_planes_before_relaxing": "Ag₃, SrAg₂ at 2.3 Å", "on_the_relaxed_bare_face": "each element's outermost atom lies at a depth of 0.0 Å for Ag and 2.1 Å for Sr", "bare_work_function_eV": 4.18}, "film": {"formula": "PtIn2", "space_group": "Fm-3m", "lattice_lengths_A": [6.387, 6.387, 6.387], "face": "(111)", "cells_in_the_ending": 1, "outer_planes_before_relaxing": "In, Pt at 0.9 Å, In at 1.8 Å", "on_the_relaxed_bare_face": "each element's outermost atom lies at a depth of 0.0 Å for In and 1.1 Å for Pt", "note": "The lattice lengths are the unstrained crystal's, and the bare levels the strained film's.", "bare_work_function_eV": 4.1}, "fit": "7 cells of PtIn₂(111) on 4 of SrAg₅(0001), with [12-3] along [11-20], in 112.4 Å² and 156 atoms; the film is strained by −4.6% and −4.6% in the plane and +6.5% along its normal", "values": {"work_of_separation_J_per_m2": 1.59, "shortest_distance_across_A": 2.64, "contact_potential_eV": -0.07}, "standard_errors": {"contact_potential_eV": 0.25, "shortest_distance_across_A": 0.03}, "definitions": {"work_of_separation_J_per_m2": "The energy to part the interface into two relaxed slabs, with the film still strained.", "shortest_distance_across_A": "The shortest distance between an atom of the substrate and one of the film.", "contact_potential_eV": "The film's work function less the substrate's, on the bare faces that join.", "standard_errors": "Rough allowances for tied endings, a field in a slab, charge in r²SCAN's bands or a semimetal's gap on the k-mesh. They aren't statistical, and leave out the method's own error."}, "search": ["the learned potential PET-MAD, with D3's dispersion, relaxed 32 placings of 2 pairs of endings, and has a work of separation of 1.56 J/m² for this one", "SrAg₅ ends, before relaxing and in one cell of its face, in Ag₃, SrAg₂ at 2.3 Å", "PtIn₂ ends, before relaxing and in one cell of its face, in In, Pt at 0.9 Å, In at 1.8 Å"], "other_endings": ["in the same DFT with SrAg₅ ending in SrAg₂, Ag₃ at 2.3 Å, which ranks 0.00 J/m² behind: contact potential +0.42 eV and work of separation 1.58 J/m², with a bare work function of 3.68 eV for SrAg₅ and In–Ag nearest across (its joined cell's furthest atom, of Ag, moved 0.65 Å)", "another pair of endings ties with the first, in this ranking or in the potential's alone, so its values could have come first"], "bonding": "shortest distance across 2.64 Å (In–Ag, the film's atom first); contacts within 1.17 times their covalent radii and 0.7 Å of both atoms' shortest: In–Ag 16.0 per nm² at 2.64–3.04 Å, Pt–Ag 5.3 per nm² at 2.98–3.21 Å", "structure": {"cell_A": [[11.394, 0.0, 0.0], [-5.697, 9.867, 0.0], [0.0, 0.0, 40.32]], "symbols": "Sr Ag Ag Ag Ag Ag Sr Ag Ag Ag Ag Ag Sr Ag Ag Ag Ag Ag Sr Ag Ag Ag Ag Ag Sr Ag Ag Ag Ag Ag Sr Ag Ag Ag Ag Ag Sr Ag Ag Ag Ag Ag Sr Ag Ag Ag Ag Ag Sr Ag Ag Ag Ag Ag Sr Ag Ag Ag Ag Ag Sr Ag Ag Ag Ag Ag Sr Ag Ag Ag Ag Ag In Pt In In Pt In In Pt In In Pt In In Pt In In Pt In In Pt In In Pt In In Pt In In Pt In In Pt In In Pt In In Pt In In Pt In In Pt In In Pt In In Pt In In Pt In In Pt In In Pt In In Pt In In Pt In In Pt In In Pt In In Pt In In Pt In In Pt In In Pt In", "substrate_atoms": 72, "positions_from_the_learned_potential_A": [[0.0, 0.0, 6.76], [-0.0, 3.29, 6.52], [2.85, 1.65, 6.52], [9.97, 2.47, 8.83], [-0.0, 4.93, 8.83], [1.42, 2.47, 8.83], [0.0, 0.0, 11.11], [-0.0, 3.29, 11.11], [2.85, 1.64, 11.11], [-1.4, 2.47, 13.39], [-0.0, 4.91, 13.4], [1.42, 2.48, 13.39], [0.16, 0.01, 15.69], [0.01, 3.3, 15.79], [2.9, 1.93, 15.64], [10.03, 2.24, 18.03], [-0.24, 5.01, 18.08], [1.64, 2.63, 18.05], [-2.85, 4.94, 6.76], [-2.85, 8.22, 6.52], [0.0, 6.59, 6.52], [7.12, 7.4, 8.83], [-2.85, 9.86, 8.83], [-1.42, 7.4, 8.83], [-2.85, 4.93, 11.11], [-2.85, 8.22, 11.11], [-0.0, 6.58, 11.11], [7.1, 7.39, 13.38], [2.85, 0.0, 13.46], [-1.44, 7.4, 13.33], [8.47, 4.79, 15.69], [-2.84, 7.97, 15.66], [-0.27, 6.47, 15.65], [6.97, 7.66, 18.04], [2.88, 0.05, 17.54], [-1.48, 7.53, 18.16], [5.7, 0.0, 6.76], [5.69, 3.29, 6.52], [8.55, 1.65, 6.52], [4.27, 2.47, 8.83], [5.69, 4.93, 8.83], [7.12, 2.47, 8.83], [5.7, 0.0, 11.11], [5.7, 3.29, 11.11], [8.55, 1.64, 11.11], [4.29, 2.46, 13.33], [5.7, 4.94, 13.39], [7.13, 2.45, 13.46], [5.7, 0.0, 15.65], [5.49, 3.38, 15.66], [8.76, 1.47, 15.64], [4.43, 2.38, 18.14], [6.01, 4.91, 18.02], [7.18, 2.42, 17.57], [2.85, 4.94, 6.76], [2.85, 8.22, 6.52], [5.7, 6.59, 6.52], [1.42, 7.4, 8.83], [2.85, 9.86, 8.83], [4.27, 7.4, 8.83], [2.85, 4.93, 11.11], [2.85, 8.22, 11.11], [5.7, 6.58, 11.11], [1.41, 7.4, 13.47], [2.85, 9.85, 13.33], [4.28, 7.39, 13.38], [2.76, 5.06, 15.69], [3.06, 8.35, 15.66], [5.69, 6.58, 15.74], [1.34, 7.43, 17.55], [2.83, 9.76, 18.13], [4.07, 7.07, 18.04], [0.83, 0.84, 33.8], [2.45, 2.72, 32.79], [0.01, 3.19, 31.68], [2.45, 2.72, 29.93], [0.01, 3.19, 28.86], [0.82, 0.84, 27.79], [0.01, 3.19, 26.01], [0.82, 0.83, 24.92], [2.43, 2.72, 23.86], [0.86, 0.77, 22.07], [2.5, 2.74, 21.03], [0.02, 3.2, 20.21], [8.96, 3.66, 33.8], [-0.8, 5.54, 32.79], [-3.25, 6.01, 31.68], [-0.8, 5.54, 29.93], [-3.25, 6.01, 28.86], [8.96, 3.66, 27.79], [-3.25, 6.01, 26.01], [8.94, 3.65, 24.92], [-0.81, 5.5, 23.87], [8.86, 3.66, 22.07], [-0.86, 5.55, 21.06], [-3.18, 5.78, 19.72], [2.45, 9.29, 33.8], [9.78, 1.31, 32.79], [7.33, 1.78, 31.68], [9.78, 1.31, 29.93], [7.33, 1.78, 28.86], [2.45, 9.29, 27.79], [7.33, 1.78, 26.01], [2.47, 9.29, 24.96], [9.79, 1.33, 23.85], [2.51, 9.27, 22.17], [9.77, 1.28, 21.03], [7.27, 1.68, 20.11], [5.71, 6.47, 33.8], [-4.06, 8.35, 32.79], [4.89, 8.82, 31.68], [-4.06, 8.36, 29.93], [4.89, 8.83, 28.86], [5.7, 6.48, 27.79], [4.89, 8.82, 26.01], [5.7, 6.47, 24.93], [-4.08, 8.34, 23.85], [5.72, 6.47, 22.03], [-4.01, 8.26, 20.91], [5.05, 8.98, 19.8], [4.9, 2.25, 33.8], [6.52, 4.13, 32.79], [4.08, 4.6, 31.68], [6.52, 4.13, 29.93], [4.08, 4.6, 28.86], [4.89, 2.25, 27.79], [4.07, 4.6, 26.01], [4.88, 2.26, 24.96], [6.5, 4.15, 23.85], [4.9, 2.3, 22.16], [6.41, 4.13, 20.87], [3.84, 4.67, 19.75], [-1.62, 7.88, 33.8], [0.01, 9.76, 32.79], [3.26, 0.37, 31.68], [0.01, 9.77, 29.93], [3.26, 0.37, 28.86], [-1.62, 7.89, 27.79], [3.26, 0.37, 26.01], [-1.63, 7.87, 24.96], [0.01, 9.76, 23.98], [-1.67, 7.85, 22.18], [0.01, 9.75, 21.26], [3.36, 0.36, 20.12], [1.64, 5.06, 33.8], [3.27, 6.94, 32.79], [0.82, 7.41, 31.68], [3.27, 6.95, 29.93], [0.82, 7.42, 28.86], [1.63, 5.07, 27.79], [0.82, 7.41, 26.01], [1.64, 5.07, 24.92], [3.29, 6.94, 23.85], [1.67, 5.12, 22.08], [3.32, 7.02, 20.94], [0.78, 7.46, 20.14]], "relaxed_positions_A": [[0.0, 0.0, 6.76], [-0.0, 3.29, 6.52], [2.85, 1.65, 6.52], [9.97, 2.47, 8.83], [-0.0, 4.93, 8.83], [1.42, 2.47, 8.83], [0.0, 0.0, 11.11], [0.0, 3.29, 11.11], [2.85, 1.64, 11.11], [-1.4, 2.47, 13.4], [-0.0, 4.92, 13.4], [1.42, 2.48, 13.39], [0.15, 0.02, 15.72], [0.03, 3.3, 15.77], [2.89, 1.91, 15.63], [10.0, 2.27, 18.01], [-0.23, 5.02, 18.08], [1.62, 2.6, 18.04], [-2.85, 4.94, 6.76], [-2.85, 8.22, 6.52], [0.0, 6.59, 6.52], [7.12, 7.4, 8.83], [-2.85, 9.86, 8.83], [-1.42, 7.4, 8.83], [-2.85, 4.93, 11.11], [-2.85, 8.22, 11.11], [0.0, 6.58, 11.11], [7.11, 7.39, 13.39], [2.85, -0.0, 13.45], [-1.43, 7.39, 13.33], [8.48, 4.79, 15.71], [-2.82, 7.98, 15.65], [-0.26, 6.49, 15.65], [6.97, 7.67, 18.05], [2.9, 0.04, 17.55], [-1.46, 7.52, 18.13], [5.7, 0.0, 6.76], [5.69, 3.29, 6.52], [8.55, 1.65, 6.52], [4.27, 2.47, 8.83], [5.69, 4.93, 8.83], [7.12, 2.47, 8.83], [5.7, 0.0, 11.11], [5.7, 3.29, 11.11], [8.55, 1.64, 11.11], [4.28, 2.46, 13.33], [5.69, 4.94, 13.4], [7.12, 2.45, 13.44], [5.7, -0.01, 15.69], [5.5, 3.36, 15.66], [8.73, 1.48, 15.63], [4.41, 2.4, 18.12], [6.03, 4.91, 18.03], [7.16, 2.4, 17.58], [2.85, 4.94, 6.76], [2.85, 8.22, 6.52], [5.7, 6.59, 6.52], [1.42, 7.4, 8.83], [2.85, 9.86, 8.83], [4.27, 7.4, 8.83], [2.85, 4.93, 11.11], [2.85, 8.22, 11.11], [5.7, 6.58, 11.11], [1.42, 7.41, 13.46], [2.85, 9.86, 13.33], [4.29, 7.4, 13.38], [2.77, 5.06, 15.72], [3.05, 8.33, 15.65], [5.68, 6.58, 15.74], [1.36, 7.43, 17.57], [2.85, 9.77, 18.1], [4.08, 7.07, 18.05], [0.83, 0.83, 33.8], [2.46, 2.71, 32.79], [0.01, 3.18, 31.68], [2.45, 2.71, 29.92], [0.01, 3.18, 28.86], [0.82, 0.83, 27.78], [0.01, 3.18, 26.0], [0.83, 0.83, 24.91], [2.43, 2.72, 23.84], [0.85, 0.78, 22.06], [2.48, 2.75, 21.04], [0.01, 3.2, 20.19], [8.97, 3.65, 33.8], [-0.8, 5.53, 32.79], [-3.24, 6.0, 31.68], [-0.8, 5.53, 29.92], [-3.25, 6.0, 28.86], [8.96, 3.65, 27.78], [-3.25, 6.0, 26.0], [8.95, 3.65, 24.92], [-0.81, 5.51, 23.86], [8.85, 3.65, 22.06], [-0.87, 5.55, 21.08], [-3.19, 5.82, 19.75], [2.46, 9.28, 33.8], [9.78, 1.3, 32.79], [7.34, 1.77, 31.68], [9.78, 1.3, 29.92], [7.33, 1.77, 28.86], [2.45, 9.29, 27.78], [7.33, 1.77, 26.0], [2.47, 9.29, 24.96], [9.79, 1.32, 23.84], [2.48, 9.28, 22.16], [9.77, 1.27, 21.05], [7.29, 1.69, 20.12], [5.71, 6.47, 33.8], [-4.05, 8.35, 32.79], [4.9, 8.82, 31.68], [-4.06, 8.35, 29.92], [4.89, 8.82, 28.86], [5.7, 6.47, 27.78], [4.89, 8.82, 26.0], [5.71, 6.47, 24.92], [-4.08, 8.34, 23.84], [5.7, 6.47, 22.02], [-4.02, 8.27, 20.94], [5.03, 8.97, 19.81], [4.9, 2.24, 33.8], [6.53, 4.12, 32.79], [4.08, 4.59, 31.68], [6.52, 4.12, 29.92], [4.08, 4.59, 28.86], [4.89, 2.24, 27.78], [4.08, 4.59, 26.0], [4.88, 2.26, 24.95], [6.51, 4.14, 23.83], [4.89, 2.31, 22.14], [6.41, 4.14, 20.89], [3.86, 4.69, 19.76], [-1.61, 7.87, 33.8], [0.01, 9.75, 32.79], [3.27, 0.36, 31.68], [0.01, 9.76, 29.92], [3.26, 0.36, 28.86], [-1.62, 7.88, 27.78], [3.26, 0.36, 26.0], [-1.63, 7.87, 24.96], [0.01, 9.76, 23.95], [-1.68, 7.85, 22.16], [-0.0, 9.76, 21.24], [3.34, 0.38, 20.12], [1.64, 5.06, 33.8], [3.27, 6.94, 32.79], [0.83, 7.41, 31.68], [3.27, 6.94, 29.92], [0.82, 7.41, 28.86], [1.64, 5.06, 27.78], [0.82, 7.41, 26.0], [1.64, 5.07, 24.92], [3.29, 6.94, 23.84], [1.65, 5.12, 22.08], [3.3, 7.02, 20.98], [0.78, 7.46, 20.14]], "largest_force_eV_per_A": 0.028}, "run_times": ["structure search with the learned potential PET-MAD and D3 (156 atoms): 212 s on 16 vCPUs (AMD EPYC).", "r²SCAN+rVV10 relaxation of a slab in our DFT code, 5 runs (72 to 156 atoms): 40 to 495 s each on 16 vCPUs (AMD EPYC, Intel Xeon).", "r²SCAN+rVV10 single point of a slab in our DFT code, 2 runs (156 atoms): 219 to 444 s each on 60 vCPUs (AMD EPYC).", "r²SCAN+rVV10 single point of a slab in our DFT code, 3 runs (72 to 84 atoms): 114 to 201 s each on 16 vCPUs (AMD EPYC)."]}